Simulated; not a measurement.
{"formula": "Rb2Ag2SiS4", "space_group": "C2/c", "property": "refractive index and optical absorption", "method": {"name": "r²SCAN+rVV10 by independent particles, moved to HSE06's gap, without excitons, local fields, phonons or spin–orbit coupling", "program": "dft", "known_error": "In our tests on 54 crystals with direct gaps over 1.2 eV, it missed the refractive index measured below the gap by 3% on average, while Abbe numbers were about a quarter too high, and absorption near the edge was often only half the measured."}, "notes": ["The onsets share the error of HSE06's gap. In our tests on 80 compounds of Cu or Ag, HSE06 missed the measured gap by 0.35 eV on average, and was usually too narrow.", "The remaining notes are on the crystal's structure and ground state.", "r²SCAN+rVV10 puts Cu's and Ag's filled d levels too high, so such a compound's gap is typically 0.6 to 1.1 eV too narrow, and can close."], "values": {"refractive_index_at_long_wavelengths": 2.11, "electronic_permittivity": 4.46, "refractive_index_at_589_nm": 2.19, "refractive_index_at_589_nm_by_polarisation": {"perpendicular to the bc plane": 2.13, "along b": 2.19, "along c": 2.26}, "birefringence_at_long_wavelengths": 0.109, "birefringence_at_589_nm": 0.13, "abbe_number": 19, "onset_of_direct_absorption_at_1_per_μm_eV": 3.86, "onset_above_band_gap_eV": 0.33, "onset_of_direct_absorption_at_10_per_μm_eV": 4.41, "direct_absorption_at_589_nm_per_μm": 0, "efficiency_of_an_ideal_solar_cell_0.5_μm_thick_by_direct_absorption_percent": 0.3}, "structure": {"cell": {"a": 7.371, "b": 21.81, "c": 6.295, "beta": 115.83}, "sites": [["Rb", "4e", 0, 0.0587, 0.25], ["Rb", "4e", 0, 0.808, 0.25], ["Ag", "4e", 0, 0.3186, 0.25], ["Ag", "4e", 0, 0.4646, 0.25], ["Si", "4e", 0, 0.6229, 0.25], ["S", "8f", 0.1971, 0.3213, 0.6637], ["S", "8f", 0.1995, 0.4327, 0.0393]], "relaxed_in": "r²SCAN+rVV10", "starting_structure": "a guess, made by putting other elements into another crystal's structure, and relaxing or resizing it with learned potentials"}, "ground_state": {"method": "r²SCAN+rVV10", "program": "dft", "energy_above_hull_meV_per_atom": 0, "magnetic_order": "none"}, "notes_on_the_results": {"notes": ["Every transition is moved up by 0.68 eV, which makes the least direct gap 3.64 eV, as in HSE06. The band gap in HSE06 is 3.53 eV, and without phonons nothing is absorbed between the two.", "The transition across r²SCAN+rVV10's least direct gap, at Γ, is weak: its Kane energy 2|p|²/m is 0.79 eV, as a mean over polarisations. The first transition at that point whose mean Kane energy is 1 eV or more lies 0.82 eV higher.", "Some polarisation reaches 1 per μm at 3.67 eV, and at 4.20 eV all of them do, a spread of 0.53 eV. The first polarisation lies along b and the last at 43° from a, 90° apart.", "Up to 11 eV, the mean ε₂, smoothed by 0.1 eV, has peaks of 6.9 at 6.6 eV and 5.7 at 8.5 eV."]}, "run_times": {"this_property": ["HSE06 single point with band energies (18 atoms, 24 k-points, bands at 3 k-points): 18 s on 16 vCPUs (AMD EPYC).", "r²SCAN+rVV10 single point with independent-particle optics (18 atoms, 40 k-points, 167 bands, k·p interpolation between the k-points): 2.0 min on 4 vCPUs (Intel Xeon).", "r²SCAN+rVV10 single point with independent-particle optics (18 atoms, 40 k-points, 1 k-point for the optics, 37 empty bands): 15 s on 16 vCPUs (AMD EPYC).", "Together these used 17 vCPU-minutes."]}}